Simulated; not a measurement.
{"reaction": "SiCl3(NEt2) → SiHCl3 + EtN=CHMe", "what": "β-Hydride elimination from NEt2 in trichloro(diethylamino)silane, in the gas", "ligands": {"NEt2": "diethylamido"}, "about": "Each species is calculated as one uncharged molecule in vacuum, in its lowest form found, whatever its form in a real solid, liquid or vapour. Molecules are chosen to fill series, and some have never been made.", "series": ["β-Hydride elimination from NEt2 in MCl3(NEt2), in the gas", "β-Hydride elimination from X in SiCl3X, in the gas", "β-Hydride elimination from NEt2 in Si(NEt2)Z3, in the gas"], "method": {"program": "The DFT code, in Gaussian basis sets, with all electrons and scalar relativity (X2C).", "structures": "Shapes, conformers and spins were searched with the learned potential OrbMol-v2. The lowest few of each spin were then relaxed in PBE0-D3(BJ), which also gave the harmonic vibrations. That used x2c-TZVPPall on C and H, and the energies' basis on other atoms.", "energies": "Single points on those structures, each with a search for lower electronic states, in x2c-TZVPPall (quadruple zeta from K on) with added diffuse functions, and with no counterpoise correction. Open shells are unrestricted, and so is a singlet where that lowers it. Each species has the spin that is lowest in ωB97M-V, which is the main method. ωB97M(2) is a double hybrid.", "CCSD(T)": "On restricted Hartree–Fock orbitals, in x2c-TZVPPall, plus MP2's change on going to x2c-QZVPPall with added diffuse functions. Hf to Hg instead have cc-pwCVTZ-PP and cc-pwCVQZ-PP, with core potentials. The valence is correlated, with any shells just under it, and the rest is frozen. It isn't extrapolated to a complete basis.", "thermal_terms": "An ideal gas at 1 bar, of rigid rotors with PBE0-D3(BJ)'s unscaled harmonic vibrations. The entropy of modes under about 100 cm⁻¹ is damped by Grimme's formula. Only one conformer counts, so entropies and free energies of floppy molecules are rough. All the methods share these terms, and the spin–orbit shift.", "charges_and_bond_orders": "Intrinsic charges and spin populations come from the DFT code's own form of intrinsic atomic orbitals, and bond orders are Wiberg–Mayer indices in similar orbitals.", "spin_orbit_coupling": "Only degenerate radicals' first-order lowering is counted, from their PBE0 orbitals, or for a free atom from the DFT code's built-in PBE atom."}, "check_against_measurements": "This kind of step is unchecked, as the check had no such case. On 16 measured enthalpies of reductive elimination (of H2, CH4, SiH4 or a halogen, mostly from groups 13 and 14), ωB97M-V is off by a mean of 11 kJ/mol (3.7%), and passes the marks that were set beforehand.", "check_of_the_search": "Of 139 random reactions that were searched again, with 2.5 times the effort and other random starts, 0 of 263 species and 2 of 32 saddles came out over 4 kJ/mol lower. The largest fall in a barrier was 41 kJ/mol (13%). The reaction enthalpies moved by a mean of 0.1 kJ/mol (0.04%). That leaves out 1 whose repeat hadn't ended.", "products_less_reactants": {"enthalpy_at_298_K_kJ_per_mol": {"ωB97M-V": 151.6, "PBE0-D3(BJ)": 155.7, "r²SCAN-D4": 146.8, "ωB97M(2)": 150.7, "CCSD(T)": 147.9}, "agreement": "The 5 values agree on its sign. They span 9 kJ/mol, or 6% of ωB97M-V's.", "its_parts_kJ_per_mol": {"ωB97M-V electronic energy": 168.8, "spin–orbit shift": 0.0, "PBE0-D3(BJ) zero-point energy": -17.6, "heating to 298 K": 0.5}, "PBE0-D3(BJ)_entropy_at_298_K_J_per_mol_K": 179, "ωB97M-V_Gibbs_energy_at_1_bar_kJ_per_mol": {"298 K": 98, "500 K": 60, "700 K": 21}, "D3(BJ)_dispersion's_part_of_PBE0's_value_kJ_per_mol": 23.0}, "barrier": {"path": "One step, in the reactant's spin, in which a hydrogen moves from the ligand's β carbon to the centre, through a four-membered ring. No other mechanism was searched, and one may be faster.", "search": "It's the lowest found in 24 tries with the learned potential OrbMol-v2, refined in PBE0-D3(BJ). Only the potential's own saddle, which lies close by, was followed downhill to both sides.", "check_against_measurements": "This reaction counts as unchecked, as the check had too few cases like it. A check on 9 measured activation energies (of β-hydride elimination from alkyls of B, Al and Ga, and of the decay of SiH4, Si2H6 and GeH4) missed its marks, as only 5 gave a saddle in PBE0. With ωB97M-V added for such saddles, 9 of the same cases give one, and ωB97M-V is off by a mean of 10 kJ/mol (6.3%), and most on Si2H6, whose saddle lies under its products. Its changes between like molecules are 83% off, and too few are clear for a verdict.", "from_the_separate_reactants_to_the_saddle_without_tunnelling": {"enthalpy_at_298_K_kJ_per_mol": {"ωB97M-V": 286.6, "PBE0-D3(BJ)": 274.4, "r²SCAN-D4": 266.1, "ωB97M(2)": 291.7, "CCSD(T)": 292.8}, "agreement": "The 5 values agree on its sign. They span 27 kJ/mol, or 9% of ωB97M-V's.", "its_parts_kJ_per_mol": {"ωB97M-V electronic energy": 301.4, "spin–orbit shift": 0.0, "PBE0-D3(BJ) zero-point energy": -14.4, "heating to 298 K": -0.4}, "PBE0-D3(BJ)_entropy_at_298_K_J_per_mol_K": -1, "ωB97M-V_Gibbs_energy_at_1_bar_kJ_per_mol": {"298 K": 287, "500 K": 287, "700 K": 288}, "D3(BJ)_dispersion's_part_of_PBE0's_value_kJ_per_mol": 0.2}, "saddle_in_PBE0-D3(BJ)": {"imaginary_wavenumber_cm⁻¹": 670, "breaking": [{"bond": "C–H", "length_Å": 1.841, "order": 0.21}, {"bond": "Si–N", "length_Å": 1.807, "order": 0.61}], "forming": [{"bond": "Si–H", "length_Å": 1.615, "order": 0.53}], "moving_hydrogen's_intrinsic_charge_e": -0.19, "centre's_intrinsic_charge_e": 1.1, "atoms_Å": "Si 0.000 0.000 0.000; Cl 0.786 -0.826 -1.742; Cl -1.986 0.121 0.633; Cl 0.484 -1.653 1.244; C 1.595 3.307 -0.465; C 0.757 2.265 0.164; N 1.217 1.140 0.696; C 2.627 0.852 0.898; C 3.127 1.392 2.224; H 0.985 3.923 -1.124; H 1.989 3.959 0.323; H 2.437 2.892 -1.015; H -0.248 2.566 0.441; H -0.333 1.271 -0.938; H 3.215 1.253 0.067; H 2.735 -0.231 0.871; H 4.179 1.137 2.361; H 3.034 2.479 2.277; H 2.558 0.960 3.047"}}, "rates": {"method": "Transition-state theory for this one path, with no tunnelling or recrossing. It's capped where the step or its reverse would outrun the collisions of hard spheres 5 Å across. It's the forward rate alone, in the high-pressure limit, so a small molecule at a reactor's pressure can be far slower, and a surface far faster. The rates aren't checked against measurements, and an error of 10 kJ/mol changes one 8-fold at 300 °C. The methods share their entropies, whose error can be tenfold too, and isn't in the spread.", "200 °C": {"log10_of_the_rate_per_s": {"ωB97M-V": -18.7, "PBE0-D3(BJ)": -17.4, "r²SCAN-D4": -16.5, "ωB97M(2)": -19.3, "CCSD(T)": -19.4}, "spread_across_methods_in_powers_of_ten": 3.0, "in_ωB97M-V": {"set_by": "the saddle", "ΔH_kJ_per_mol": 286, "log10_of_the_prefactor_of_exp(−ΔH/RT)_per_s": 12.9}}, "300 °C": {"log10_of_the_rate_per_s": {"ωB97M-V": -13.1, "PBE0-D3(BJ)": -12.0, "r²SCAN-D4": -11.3, "ωB97M(2)": -13.6, "CCSD(T)": -13.7}, "spread_across_methods_in_powers_of_ten": 2.4, "in_ωB97M-V": {"set_by": "the saddle", "ΔH_kJ_per_mol": 286, "log10_of_the_prefactor_of_exp(−ΔH/RT)_per_s": 12.9}}, "400 °C": {"log10_of_the_rate_per_s": {"ωB97M-V": -9.2, "PBE0-D3(BJ)": -8.3, "r²SCAN-D4": -7.6, "ωB97M(2)": -9.6, "CCSD(T)": -9.7}, "spread_across_methods_in_powers_of_ten": 2.1, "in_ωB97M-V": {"set_by": "the saddle", "ΔH_kJ_per_mol": 286, "log10_of_the_prefactor_of_exp(−ΔH/RT)_per_s": 13.0}}}, "species": [{"species": "SiCl3(NEt2)", "name": "trichloro(diethylamino)silane", "formula": "C4H10Cl3NSi", "spin": "singlet", "starts_relaxed": {"by the learned potential": 32, "by DFT, until clearly higher": 2}, "in_PBE0-D3(BJ)": {"bonds_to_the_centre": [{"ligand": "Cl", "count": 2, "distances_Å": {"Si–Cl": 2.049}, "bond_order": 0.85, "relaxed_force_constant_N_per_m": 269, "ligand's_intrinsic_charge_e": -0.33}, {"ligand": "Cl", "count": 1, "distances_Å": {"Si–Cl": 2.034}, "bond_order": 0.89, "relaxed_force_constant_N_per_m": 291, "ligand's_intrinsic_charge_e": -0.3}, {"ligand": "NEt2", "count": 1, "distances_Å": {"Si–N": 1.681}, "bond_order": 0.9, "relaxed_force_constant_N_per_m": 488, "ligand's_intrinsic_charge_e": -0.29}], "angles_degrees": {"Cl–Si–Cl": [105, 108, 110], "Cl–Si–N": [110, 111, 114]}, "centre's_charge_e": {"intrinsic": 1.22, "Bader": 3.01}, "dipole_moment_D": 2.83, "highest_filled_level_eV": -7.08, "orbital_gap_eV": 6.76, "zero_point_energy_kJ_per_mol": 382.6, "entropy_at_298_K_J_per_mol_K": 466, "strongest_harmonic_infrared_bands_[cm⁻¹,km/mol]": [[581, 181], [615, 173], [1066, 99], [1207, 95], [3129, 78]], "atoms_Å": "Si 0.000 0.000 0.000; Cl 0.801 -0.677 -1.761; Cl -1.982 0.336 -0.316; Cl 0.229 -1.535 1.326; C 0.540 3.327 -0.978; C 0.205 2.740 0.382; N 0.730 1.397 0.584; C 2.118 1.319 1.030; C 2.268 1.530 2.525; H 0.178 4.354 -1.054; H 1.617 3.335 -1.154; H 0.075 2.743 -1.774; H 0.604 3.376 1.177; H -0.876 2.722 0.522; H 2.714 2.052 0.476; H 2.527 0.342 0.759; H 3.321 1.497 2.812; H 1.868 2.497 2.833; H 1.735 0.753 3.073"}}, {"species": "SiHCl3", "name": "trichlorosilane (TCS)", "formula": "HCl3Si", "spin": "singlet", "starts_relaxed": {"by the learned potential": 16, "by DFT, until clearly higher": 3}, "in_PBE0-D3(BJ)": {"bonds_to_the_centre": [{"ligand": "H", "count": 1, "distances_Å": {"Si–H": 1.468}, "bond_order": 0.87, "relaxed_force_constant_N_per_m": 304, "ligand's_intrinsic_charge_e": -0.12}, {"ligand": "Cl", "count": 3, "distances_Å": {"Si–Cl": 2.03}, "bond_order": 0.91, "relaxed_force_constant_N_per_m": 300, "ligand's_intrinsic_charge_e": -0.3}], "angles_degrees": {"Cl–Si–Cl": [109, 110], "Cl–Si–H": [109]}, "centre's_charge_e": {"intrinsic": 1.02, "Bader": 2.89}, "dipole_moment_D": 0.8, "highest_filled_level_eV": -9.41, "orbital_gap_eV": 8.99, "zero_point_energy_kJ_per_mol": 37.0, "entropy_at_298_K_J_per_mol_K": 315, "strongest_harmonic_infrared_bands_[cm⁻¹,km/mol]": [[248, 6], [493, 23], [600, 275], [796, 242], [2303, 48]], "atoms_Å": "Si 0.000 0.000 0.000; H 1.067 -0.808 -0.602; Cl 0.618 1.927 0.159; Cl -0.438 -0.725 1.845; Cl -1.654 -0.085 -1.173"}}, {"species": "EtN=CHMe", "name": "N-ethylethanimine", "formula": "C4H9N", "smiles": "CC=NCC", "spin": "singlet"}], "run_times": ["search over shapes, conformers and spins, with the learned potential OrbMol-v2, 3 runs (5 to 19 atoms): 39 to 161 s each on 4 vCPUs (AMD EPYC).", "PBE0-D3(BJ) relaxations and vibrations, in the DFT code (19 atoms): 264 s on 8 vCPUs (AMD EPYC).", "single points in four functionals, with PBE0's charges and bond orders, in the DFT code, 2 runs (19 atoms): 158 to 164 s each on 8 vCPUs (AMD EPYC).", "PBE0-D3(BJ) relaxations and vibrations, in the DFT code, 2 runs (5 to 14 atoms): 23 to 60 s each on 4 vCPUs (AMD EPYC).", "single points in four functionals, with PBE0's charges and bond orders, in the DFT code, 2 runs (5 to 14 atoms): 18 to 47 s each on 4 vCPUs (AMD EPYC).", "CCSD(T) in a triple-zeta basis, and MP2 in a quadruple-zeta one, in the DFT code, 2 runs (19 atoms): 299 to 318 s each on 32 vCPUs (AMD EPYC, Intel Xeon).", "CCSD(T) in a triple-zeta basis, and MP2 in a quadruple-zeta one, in the DFT code (5 atoms): 10 s on 8 vCPUs (AMD EPYC).", "CCSD(T) in a triple-zeta basis, and MP2 in a quadruple-zeta one, in the DFT code (14 atoms): 19 s on 16 vCPUs (AMD EPYC).", "search for the saddle point, with the learned potential OrbMol-v2 (19 atoms): 367 s on 4 vCPUs (AMD EPYC).", "PBE0-D3(BJ) saddle search and vibrations, in the DFT code (19 atoms): 196 s on 8 vCPUs (AMD EPYC)."]}